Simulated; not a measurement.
{"formula": "RuSb2", "space_group": "Pnnm", "property": "point defect", "of": {"defect": "Te on Sb's site"}, "method": {"name": "HSE06 supercell at one k-point, with the atoms held where r²SCAN left them after a search in PBEsol, and corrected for its size", "program": "VASP 6.6.1, with our DFT code for the band gap and the permittivities, and pydefect 0.10.1 for the correction", "known_error": "Twenty donors' levels were 0.13 eV from measured ones on average, but the eight deeper than 0.1 eV were 0.3 off and the worst 1.2."}, "notes": ["Charges from +1 to −1 were calculated, in a supercell of 48 atoms whose images lie 11.1 Å apart. There, at one mean-value k-point, away from Γ, VASP relaxed eleven defect structures with PBEsol, and then, with r²SCAN, the best at each charge that the defect held. A relaxation stops, often at its first step in the second functional, once it is predicted to gain under 4 meV more in the first or 8 meV in the second, and that gain is counted. One that runs out of steps may have up to 50 meV left. The size correction (after Kumagai and Oba) uses a static permittivity of 31 to 36 by axis.", "Only the nearest neighbours are listed, so longer bonds may be left out."], "caution": "Some of these results are doubtful; see the notes after them.", "structure": {"cell": {"a": 5.979, "b": 6.714, "c": 3.214}, "sites": [["Ru", "2a", 0, 0, 0], ["Sb", "4g", 0.1825, 0.3588, 0]], "relaxed_in": "r²SCAN", "starting_structure": "a measured one from the Crystallography Open Database"}, "values": {"host_band_gap_eV": 0.49, "stable_charges": [1, 0], "further_charges_may_be_stable": true, "transition_levels": [{"charges": "+1/0", "above_valence_band_eV": null, "below_conduction_band_eV": null}]}, "ground_state": {"method": "r²SCAN", "program": "our DFT code", "energy_above_hull_meV_per_atom": 0, "magnetic_order": "none"}, "notes_on_the_results": {"notes": ["VASP then ran HSE06 on three of the defect's structures and on the perfect cell, with the atoms held. Those are the states that were stable in r²SCAN or might become so, and the hybrid hasn't tested any other charge. The valence-band top is the perfect cell's highest level, moved by r²SCAN's step from its k-point to the true top, and the gap of 0.5 eV is HSE06's by our DFT code. These values leave out spin–orbit coupling, which widens the ground state's gap by 0.03 eV.", "As the Fermi level rises through the gap, the defect's charge goes from +1 to 0. (+1/0) isn't settled: at a charge of 0, not every starting structure settled in the search for a distortion that traps its electron. It isn't known whether the defect can turn negative.", "Counting from the valence-band top, the study from r²SCAN's energies, in the same gap, has (+1/0) not settled.", "At a charge of +1, it has 3 Ru at 2.64 Å and 3 Sb at 2.94 to 3.25 Å, where Sb had 3 Ru at 2.66 Å and 3 Sb at 2.89 to 3.21 Å.", "At a charge of −1 the extra electrons spread widely from each of the search's usual starting structures that settled in PBEsol, whose conduction band lies too low. A DX centre isn't ruled out.", "These further numbers aren't settled. By HSE06's own states, at +1, 0 and −1, (+1/0) lies 0.03 eV inside the conduction band.", "The remaining notes are on the crystal's structure and ground state.", "In r²SCAN, a gap as narrow as this crystal's is often half the real one, or less."]}, "run_times": {"this_property": ["Our DFT code, r²SCAN single point (6 atoms, 72 k-points): 6 s on 4 vCPUs (AMD EPYC).", "Our DFT code, HSE06 single point with band energies, 3 runs (6 atoms, 108 k-points): from 66 s (bands at 7 k-points) to 93 s (bands at 9 k-points) on 16 vCPUs (AMD EPYC), summing to 4.0 min.", "Our DFT code, r²SCAN single point with band energies (6 atoms, 225 k-points, bands at 4 k-points): 10 s on 4 vCPUs (AMD EPYC).", "Our DFT code, r²SCAN DFPT Γ-point phonons, permittivity and Born charges with their ground state (6 atoms, 300 k-points, further k-points of its own for the field's response): 67 s on 16 vCPUs (AMD EPYC).", "pydefect, finite-size charge corrections, 12 runs: 2 to 3 s each on 4 vCPUs (AMD EPYC), summing to 26 s.", "Its runs, timed or not, include those on the perfect crystal, and the semilocal search for the defect's structures."]}}